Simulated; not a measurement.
{"formula": "Ba2FeAs2O6", "space_group": "C2/m", "property": "orbital make-up of the electronic states", "method": {"name": "r²SCAN+U (U = 2.5 eV on Fe), with Löwdin's projections of the states", "program": "our DFT code", "known_error": "In our tests on eleven compounds of Cr to Ni, VASP's U, which acts on other orbitals than our DFT code's, gave the d states 1 to 9 points more of the valence edge, in one made the lowest empty state another band's, and moved the d states' centre up by up to 0.4 eV and the anion's p down by up to 0.6 in the five where those were compared, while another choice of orbitals often changes a share by 10 to 60% of itself."}, "notes": ["Our DFT code projects the states on free atoms' orbitals, made orthogonal by Löwdin's method, and our own script averages over energy, so counts and shares are approximate.", "A shell's centre is the mean energy of the middle 80% of its filled states, over all its element's atoms, and its marks are the means around their 10% and 90% points. Its count includes its share of the bonds, so a formally empty shell has one too.", "What a shell has below the lowest energy that is counted, as in the 2s bands of N, O and F, is left out, so its count can be short.", "Energies are from the valence-band top, and states are counted down to −12 eV, or −17 for Ba 5p and As 4s. A shell may have gaps between its marks, so its centre is a mean and needn't be a level. Weight in a distant band can pull a mark far out, and the centre too.", "The U lowers the filled states of the shell that it acts on and raises the empty ones, so these figures depend on its size.", "The shares of the highest filled and the lowest empty state are means over any states that are degenerate with them. Those within 0.3 eV can differ, since a flatter band nearby can outweigh that state.", "The rest of the states lies in shells that aren't named, such as most elements' outer s, or in no orbital, as between the atoms. Most metals' empty p shells aren't projected on, so their neighbours' counts and shares take in part of that weight.", "The empty d shell of Ba is projected on for the shares, and not for the counts.", "The d shell of Ba is wide enough to take in part of the neighbours' states, so its weight in the filled states can be too high.", "These states are calculated without spin–orbit coupling, which would split Ba 5p.", "The remaining notes are on the crystal's structure and ground state.", "In our tests on oxides, the gap in r²SCAN with a U missed measured ones by 0.5 eV on average, and was about as often too wide as too narrow.", "r²SCAN+U can choose the wrong magnetic order, or give one to a crystal that really has none."], "caution": "The crystal's structure or ground state is in some doubt; see the notes after the results.", "structure": {"cell": {"a": 9.81, "b": 5.851, "c": 6.961, "beta": 92.38}, "sites": [["Ba", "4i", 0.3293, 0, 0.8286], ["Fe", "2a", 0, 0, 0], ["As", "4i", 0.3354, 0, 0.299], ["O", "4i", 0.1759, 0, 0.1693], ["O", "8j", 0.0888, 0.2728, 0.823]], "relaxed_in": "r²SCAN+U (U = 2.5 eV on Fe)", "starting_structure": "a calculated one from the Alexandria database"}, "values": {"filled_shells": {"Ba 5p": {"electrons_per_atom": 5.9, "centre_eV": -12.21, "lower_mark_eV": -12.4, "upper_mark_eV": -11.3}, "Fe 3d": {"electrons_per_atom": 6.2, "centre_eV": -3.42, "lower_mark_eV": -5.9, "upper_mark_eV": -0.4}, "As 4s": {"electrons_per_atom": 1.2, "centre_eV": -8.13, "lower_mark_eV": -10.2, "upper_mark_eV": -1.5}, "As 4p": {"electrons_per_atom": 1.8, "centre_eV": -4.63, "lower_mark_eV": -6.3, "upper_mark_eV": -1.5}, "O 2p": {"electrons_per_atom": 5.1, "centre_eV": -3.45, "lower_mark_eV": -6.7, "upper_mark_eV": -1.7}}, "shares_within_0.3_eV_of_the_valence_band_top_percent": {"Fe 3d": 83, "O 2p": 13, "As 4p": 1, "Ba 5d": 1, "the rest": 1}, "shares_within_0.3_eV_of_the_conduction_band_bottom_percent": {"Ba 5d": 32, "As 4p": 31, "O 2p": 12, "Fe 3d": 9, "the rest": 16}, "shares_of_the_highest_filled_state_percent": {"Fe 3d": 82, "O 2p": 15, "As 4p": 1, "Ba 5d": 1, "the rest": 1}, "shares_of_the_lowest_empty_state_percent": {"Ba 5d": 42, "As 4p": 31, "O 2p": 9, "the rest": 17}, "other_spins_edge_below_the_valence_band_top_eV": 0.59, "other_spins_edge_above_the_conduction_band_bottom_eV": 0.02, "top_and_bottom_have_opposite_spins": true}, "ground_state": {"method": "r²SCAN+U", "program": "our DFT code", "energy_above_hull_meV_per_atom": 111, "magnetic_order": "ferromagnetic", "kind_of_order_is_decided_in_this_method": false}, "notes_on_the_results": {"notes": ["The highest energy at which Ba 5p holds most of the states is −11.91 eV, and the next band begins 1.40 eV above that.", "The remaining notes are on the crystal's structure and ground state.", "The magnetic order is undecided, since the lowest states are too close to rank with confidence.", "The electrons with a U may settle in several states, and this is the lowest that a search found in this cell."]}, "run_times": {"this_property": ["Our DFT code, r²SCAN+U single point with density of states, 2 runs (11 atoms, 100 k-points, 968-point k-mesh for the density of states, spin-polarised): 54 to 72 s each on 16 vCPUs (AMD EPYC).", "Of these, the runs added for the analysis of the shells (methods run: r²SCAN+U) used 19 vCPU-minutes.", "Of these, the runs added for the analysis of the band edges (methods run: r²SCAN+U) used 14 vCPU-minutes.", "A calculation may also rest on runs that weren't added for it."]}}